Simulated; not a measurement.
{"formula": "HfO2", "space_group": "Pbca", "property": "barrier to an ion's migration", "of": {"ion": "O", "charge": -2, "mechanism": "vacancy", "path": "the easiest"}, "method": {"name": "r²SCAN in a supercell, on paths from nudged elastic bands in the learned potential PET-MAD", "program": "The DFT code, with UPET 0.3.1 and ASE 3.30 for the paths", "known_error": "For doubly charged ions in crystals without moments we have compared only four barriers with measurements, which plain r²SCAN missed by 0.1 to 0.3 eV, three of them too low."}, "notes": ["The barrier is the least energy, above the lowest form of one isolated vacancy, at which the hops that were found join into an endless path. The energy to make the vacancy, its binding to other defects, and zero-point motion are left out.", "The supercell has 96 atoms and repeats every 10.6 Å, with the crystal's lattice held. The vacancy is made by removing O²⁻, against a uniform background charge, so no polaron goes with it.", "The potential's own figures and the size corrections come from structures that the learned potential PET-MAD relaxed and DFT didn't. The potential was trained on r²SCAN, and has no notion of charge.", "Each energy has its own size correction, for the strain between the defect and its periodic copies, which the potential finds in a cell of 288 atoms. By a sum over point charges, the charge's interaction with its copies makes the barrier too high by about 0.5 eV divided by the static permittivity, which wasn't calculated.", "An element's sites are numbered in the order in which the structure lists them.", "The search follows a limited number of forms and hops, and can miss a lower path.", "Fixed settings of the search for hops, unless a run says otherwise: BFGS relaxes the defect's forms to 0.015 eV/Å or for 150 steps, whichever comes first. Each hop is first relaxed halfway along, in up to 5 of the roomiest ways past the atoms in between. Only hops that may bear on a barrier, and a few more, get a band, by one of those ways. Another way gets one only if its middle lies below that band's top, so a lower way can be missed. A band starts with 5 to 9 images between its ends, and has springs of 1 eV/Å² and the improved tangent. FIRE moves it to 0.3 eV/Å or for 25 steps, and then, with its top image climbing and looser limits for the others, to 0.04 eV/Å or for 80 steps. A band that passes a resting place is split there. A top image that hasn't settled is then moved on its own, by BFGS. A hop is given up if its ends relax to other places, if over 0.12 eV/Å is left on its top image, or if an atom jumps over 2.2 Å between images. In a larger cell BFGS relaxes each form and saddle to 0.01 eV/Å or for 110 steps, with a saddle kept from moving along its unstable mode, or along its band if none is found. It counts as lost there if its fastest atom's distance to one of its 4 nearest neighbours changes by over 0.3 Å. Any band still running 120 minutes into the search is stopped, and so is any relaxation at 180 minutes.", "Fixed settings of the denser bands in PET-MAD: up to 12 hops that still have no saddle, and may decide the easiest path or the barrier that was asked for, get such bands from two starts, and keep the lower. Those have 7 to 35 images between their ends, whatever number the run has set, and springs of 5 eV/Å². FIRE moves them whole for up to 250 steps, and only then do their top images climb, by BFGS. They are given up 220 minutes into the search, and in this potential the search's other two limits on time are 180 minutes longer than usual.", "Fixed settings of DFT's correction of a hop: it takes up to 10 quasi-Newton steps, which start from the potential's force constants and move no atom over 0.2 Å. They end once the next is predicted to change the energy by under 0.02 eV, or 0.06 after the last that is allowed, and that change is added. A saddle whose first forces reach 0.15 eV/Å (rms) is also tested by a step off it, if any step is left.", "The values leave out spin–orbit coupling.", "The remaining notes are on the crystal's structure and ground state.", "A crystal with this formula and space group has been made, but this one began from another, predicted structure, and needn't have the same arrangement of atoms.", "The gap in r²SCAN is typically 20 to 30% too narrow, by our tests."], "values": {"barrier_eV": 0.73, "path_crosses_the_crystal": "along b", "hops_calculated_in_DFT": [{"between": "O1 and O1", "length_Å": 2.77, "direction": "in the ab plane", "saddle_above_the_lowest_form_eV": 0.73}], "neighbours_of_the_moving_ion": {"at_the_limiting_saddle": "2 Hf at 2.05 to 2.22 Å, 1 more Hf at 2.58 Å and 6 O at 2.63 to 2.99 Å", "nearest_other_atom_there": "Hf at 2.90 Å", "nearest_Hf_there_had_they_not_moved": "1.94 to 2.41 Å", "nearest_Hf_when_it_is_on_its_lattice_site": "3 at 2.05 to 2.12 Å"}, "size_correction_in_the_barrier_eV": -0.08, "by_the_learned_potential_alone": {"barrier_eV": 0.78, "energies_along_the_limiting_hop_without_size_correction_eV": [0.0, 0.4, 0.76, 0.86, 0.67, 0.22, 0.01], "limiting_hop_bows_by_Å": 0.4}}, "structure": {"cell": {"a": 5.162, "b": 5.293, "c": 10.143}, "sites": [["Hf", "8c", 0.041, 0.1575, 0.138], ["O", "8c", 0.1716, 0.6642, 0.5329], ["O", "8c", 0.2471, 0.5878, 0.7761]], "relaxed_in": "r²SCAN", "starting_structure": "a calculated one from the Materials Project"}, "ground_state": {"method": "r²SCAN", "program": "dft", "energy_above_hull_meV_per_atom": 10, "magnetic_order": "none"}, "notes_on_the_results": {"notes": ["As the potential relaxes it, without DFT, the vacancy is lowest at O1. It is 0.79 eV higher at O2.", "On the potential's vacancy and saddle, r²SCAN found forces of 0.09 eV/Å (rms). Relaxing them in r²SCAN moved atoms by up to 0.05 Å. That took 1 step for the vacancy and 1 step for the saddle.", "Of 14 candidate hops, the potential has a finished band for 9. With no correction for the cell's size, it has the limiting hop's top at 0.86 eV. The lowest hops that this calculation left to the potential are one from O1 to O2, of 2.53 Å, with its top at 0.99 eV; one from O1 to O1, of 2.57 Å, at 1.07 eV; one from O2 to O2, of 2.63 Å in the ac plane, at 1.42 eV. Those with no finished band include one from O1 to O2, of 3.36 Å, whose roughly relaxed middle lies at 3.10 eV.", "By the potential alone, on structures that it relaxed and with its size corrections, joining hops into one network in the ab plane takes 0.24 eV more than its own easiest path.", "Joining hops into one network in all three directions takes 1.19 eV, by a calculation that rests partly on structures which only the potential relaxed.", "In the supercell the potential has 0.86 eV for the saddle that limits its own easiest path, and on the same structures, with no atom moved, a second potential, PET-OMat, has 0.85 eV.", "The remaining notes are on the crystal's structure and ground state.", "The crystal lies 10 meV per atom above another structure of this formula, a measured one (COD 1528988) in space group P2_1/c."]}, "run_times": {"this_property": ["The learned potential PET-MAD, relaxations and nudged elastic bands for a vacancy's hops, then single points of the smaller cell in PET-OMat (95 atoms, at least 9 paths, minima and saddles relaxed again with 287 atoms): 11 min on 16 vCPUs (AMD EPYC).", "The learned potential PET-MAD, finite-difference Hessian to precondition DFT's steps, 2 runs (95 atoms): 2.2 min each on 4 vCPUs (AMD EPYC).", "r²SCAN single point, 4 runs (95 atoms, 1 k-point, charged cell): 37 to 49 s each on 4 vCPUs (AMD EPYC), summing to 2.9 min.", "Together these used 3.3 vCPU-hours."]}}